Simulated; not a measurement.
{"formula": "Sc6Al2N", "space_group": "Fm-3m", "property": "phonon spectrum", "method": {"name": "harmonic phonons by finite displacements in r²SCAN", "program": "The DFT code for the forces and phonopy 4.13 for the dynamical matrices, with our own scripts for the force constants, their interpolation and the sums", "known_error": "In our tests on crystals that r²SCAN makes magnetic metals, the highest optical frequency at Γ, without any longitudinal shift, was typically 4% from the measured one and at worst 19% (12 crystals), but it gave a stable ferromagnet (hcp Co) a large imaginary mode in two programs. Those tests had a wider smearing than this spectrum, whose convergence with the k-points we haven't tested. Those tests had phonopy's usual interpolation, and not this one, which hasn't been tested against measurement. It's least sure for the softest sound waves, which it can make too stiff or too soft, and so for the displacements, above all in layers, chains or molecules."}, "notes": ["The force constants are from frozen waves at 3 distinct wavevectors, on a superlattice that is at least 12 Å across.", "The electrons are smeared by 0.05 eV, which weakens any anomaly that comes from the Fermi surface.", "The sums over the modes are given whether or not the crystal survives to each temperature, and leave out anharmonicity, thermal expansion, the electrons' part and the spins' part.", "The k-points can move a metal's low modes far: in our tests a denser mesh raised one by half in one metal, and made a large imaginary one real in another.", "The spectrum is that of this magnetic state, and weak moments that the real metal lacks could hide an instability.", "An instability that the Fermi surface causes between the calculated wavevectors could be missed, as could a weak one to a uniform strain.", "The Debye temperature is that of a Debye spectrum with the same mean frequency, and can lie far from the usual one, which rests on the sound waves."], "caution": "The crystal's structure or ground state is in some doubt; see the notes after the results.", "structure": {"cell": {"a": 8.867}, "sites": [["Sc", "24e", 0.2454, 0, 0], ["Al", "8c", 0.25, 0.25, 0.25], ["N", "4a", 0, 0, 0]], "relaxed_in": "r²SCAN", "starting_structure": "a calculated one from the Alexandria database"}, "values": {"has_imaginary_modes": false, "highest_frequency_cm-1": 479, "optical_frequencies_at_gamma_cm-1": [102, 102, 102, 198, 198, 198, 203, 203, 203, 221, 221, 226, 226, 226, 233, 233, 233, 265, 265, 265, 310, 477, 477, 477], "frequencies_at_zone_boundary_cm-1": {"X": [92, 136, 136, 143, 153, 153, 164, 164, 169, 169, 171, 205, 211, 221, 224, 224, 225, 230, 230, 232, 246, 246, 258, 311, 434, 479, 479], "L": [93, 93, 116, 116, 155, 165, 165, 166, 170, 170, 180, 188, 215, 215, 227, 227, 231, 233, 235, 235, 256, 256, 260, 323, 466, 466, 470]}, "dispersion_cm-1": {"(ζ, 0, 0)": {"ζ = 0": [0, 0, 0, 102, 102, 102, 198, 198, 198, 203, 203, 203, 221, 221, 226, 226, 226, 233, 233, 233, 265, 265, 265, 310, 477, 477, 477], "ζ = 1/2*": [85, 85, 98, 115, 125, 125, 175, 182, 182, 194, 194, 203, 214, 223, 226, 226, 229, 230, 236, 236, 253, 253, 260, 315, 456, 477, 477], "ζ = 1": [92, 136, 136, 143, 153, 153, 164, 164, 169, 169, 171, 205, 211, 221, 224, 224, 225, 230, 230, 232, 246, 246, 258, 311, 434, 479, 479]}, "(ζ, ζ, 0)": {"ζ = 0": [0, 0, 0, 102, 102, 102, 198, 198, 198, 203, 203, 203, 221, 221, 226, 226, 226, 233, 233, 233, 265, 265, 265, 310, 477, 477, 477], "ζ = 1/2*": [87, 109, 113, 128, 134, 149, 166, 174, 175, 177, 188, 200, 204, 223, 228, 230, 230, 231, 236, 238, 242, 256, 259, 319, 467, 468, 468], "ζ = 1": [92, 136, 136, 143, 153, 153, 164, 164, 169, 169, 171, 205, 211, 221, 224, 224, 225, 230, 230, 232, 246, 246, 258, 311, 434, 479, 479]}, "(ζ, ζ, ζ)": {"ζ = 0": [0, 0, 0, 102, 102, 102, 198, 198, 198, 203, 203, 203, 221, 221, 226, 226, 226, 233, 233, 233, 265, 265, 265, 310, 477, 477, 477], "ζ = 1/4*": [61, 61, 108, 108, 114, 123, 183, 183, 190, 192, 192, 200, 219, 219, 228, 228, 230, 233, 234, 234, 257, 257, 261, 317, 471, 471, 473], "ζ = 1/2": [93, 93, 116, 116, 155, 165, 165, 166, 170, 170, 180, 188, 215, 215, 227, 227, 231, 233, 235, 235, 256, 256, 260, 323, 466, 466, 470]}}, "density_of_states": {"bin_width_cm-1": 25, "percent_of_modes": [0, 0, 1, 3, 8, 8, 11, 11, 13, 23, 8, 0, 4, 0, 0, 0, 0, 1, 8, 2]}, "mean_frequency_cm-1": 226, "mean_frequency_by_element_cm-1": {"Sc": 193, "Al": 222, "N": 427}, "debye_temperature_of_the_mean_frequency_K": 433, "widest_gap_cm-1": 111, "branch_groups": [{"branches": 23, "range_cm-1": [0, 265], "kinetic_energy_percent": {"Sc": 72, "Al": 26}}, {"branches": 1, "range_cm-1": [310, 323], "kinetic_energy_percent": {"Sc": 99}}, {"branches": 3, "range_cm-1": [434, 479], "kinetic_energy_percent": {"N": 85, "Sc": 15}}], "zero_point_energy_meV_per_atom": 42.0, "vibrational_free_energy_meV_per_atom": {"50 K": 42, "100 K": 40, "200 K": 27, "298 K": 4, "600 K": -107, "1000 K": -313}, "vibrational_entropy_J_per_K_mol_atoms": {"50 K": 1.3, "100 K": 6.6, "200 K": 18.0, "298 K": 26.4, "600 K": 42.9, "1000 K": 55.4}, "isochoric_heat_capacity_J_per_K_mol_atoms": {"50 K": 3.7, "100 K": 12.2, "200 K": 19.9, "298 K": 22.3, "600 K": 24.2, "1000 K": 24.7}, "isochoric_specific_heat_at_298_K_J_per_g_K": 0.595, "mean_on_site_force_constant_N_per_m": {"Sc": 113, "Al": 80, "N": 159}, "rms_displacement_along_one_axis_at_298_K_Å": {"Sc": 0.084, "Al": 0.084, "N": 0.077}, "rms_displacement_along_one_axis_at_0_K_Å": {"Sc": 0.047, "Al": 0.054, "N": 0.057}}, "ground_state": {"method": "r²SCAN", "program": "dft", "energy_above_hull_meV_per_atom": 50, "magnetic_order": "ferromagnetic", "kind_of_order_is_decided_in_this_method": false}, "notes_on_the_results": {"notes": ["For the interpolation, each force constant is shared among its pair's periodic images, with weights that fall as the seventh power of their distance, and the shares are then adjusted to meet Born and Huang's conditions of rotational invariance and zero stress. That leaves the modes at the superlattice's own wavevectors as they were calculated.", "The moments are delicate. At rest, they come to 0% of the ground state's with our usual smearing of 0.15 eV, and to 121% with the narrower smearing and denser k-mesh that these waves have. A narrower smearing makes the low modes more sensitive to the k-points, which can even make a real one imaginary.", "The zone's boundary is listed only where a wave doubles the cell. The softest mode there has 100% of its kinetic energy on Sc, and moves the atoms mostly across the wavevector. Sc moves furthest.", "The forces are those of its calculated ferromagnetic order at 0 K.", "The dispersion's lines are in the reciprocal axes of the conventional cell, and run from Γ up to the wave that doubles the primitive cell. A point with * is interpolated, which is least sure for the lowest branches, and can make a real mode imaginary, or an imaginary one real.", "The remaining notes are on the crystal's structure and ground state.", "The magnetic order is undecided, since the lowest states are too close to rank with confidence. DFT often gives a metal weak moments that the real one lacks, so this one's may not be real."]}, "run_times": {"this_property": ["r²SCAN single point (9 atoms, 8×8×8 k-mesh, spin-polarised): 60 s on 4 vCPUs (Intel Xeon).", "r²SCAN single point (9 atoms, 12×12×12 k-mesh, spin-polarised): 2.2 min on 4 vCPUs (Intel Xeon).", "r²SCAN single point, 11 runs (spin-polarised): from 4.5 min to 18 min (both of those: 9 atoms, 12×12×12 k-mesh) on 16 vCPUs (Intel Xeon), summing to 1.8 h.", "phonopy, phonon spectrum and thermal properties from given force constants, 2 runs (9 atoms): 1 s each on 1 vCPU (Intel Xeon).", "phonopy, phonon density of states from given force constants (9 atoms): 1 s on 1 vCPU (Intel Xeon).", "phonopy, phonon dispersion from given force constants (9 atoms): 1 s on 1 vCPU (Intel Xeon).", "Together these used 29 vCPU-hours."]}}